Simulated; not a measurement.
{"formula": "Cu2Te2O5Cl2", "space_group": "P-4", "property": "altermagnetism and spin splitting", "method": {"name": "r²SCAN+U (U = 3 eV on Cu)", "program": "dft", "known_error": "Its classing of a given order agreed with a second analysis for all 137 antiferromagnets in our tests, so it is as sure as the calculated order and structure."}, "notes": ["In the calculated order, spins are opposed in half of the Cu–Cu pairs at 3.19 Å and in all at 3.56 Å. The real crystal's pattern can be another.", "The values leave out spin–orbit coupling.", "The remaining notes are on the crystal's structure and ground state.", "In our tests on ten oxides and oxychlorides of divalent Cu, the gap in r²SCAN with a U missed measured ones by 0.4 eV on average, and was from 1.0 too narrow to 0.4 too wide.", "r²SCAN+U can choose the wrong magnetic order, or give one to a crystal that really has none."], "structure": {"cell": {"a": 7.697, "c": 6.335}, "sites": [["Cu", "4h", 0.0426, 0.2273, 0.1549], ["Te", "4h", 0.1448, 0.3251, 0.6389], ["Cl", "4h", 0.2696, 0.405, 0.185], ["O", "2g", 0, 0.5, 0.7724], ["O", "4h", 0.0306, 0.7339, 0.4449], ["O", "4h", 0.0783, 0.1678, 0.857]], "relaxed_in": "r²SCAN+U (U = 3 eV on Cu)", "starting_structure": "a measured one from the Crystallography Open Database"}, "values": {"is_altermagnet": false, "largest_spin_moment_within_a_sphere_μB": 0.68, "best_other_order_less_best_altermagnet_meV_per_magnetic_atom": -1.3}, "measured": ["Measured: ordered moment 0.88 μB (single crystal, for Cu, 2 K, single-crystal neutron diffraction with polarimetry).", "Measured: ordered moment 0.67 μB (single crystal, for Cu, 1.5 K, single-crystal neutron diffraction)."], "ground_state": {"method": "r²SCAN+U", "program": "dft", "energy_above_hull_meV_per_atom": 0, "magnetic_order": "antiferromagnetic"}, "notes_on_the_results": {"notes": ["It isn't an altermagnet, since a translation takes one spin's atoms to the other's, which makes the two spins' bands the same at every k-point. Of the orders that were searched, the best altermagnet lies 1.3 meV per Cu higher. That compares the best order of each sort on the structure and k-points of the search's rougher runs, and so leaves out what each gains by relaxing. The two oppose about the same shares of the near pairs of spins, so a list of orders by those shares may show them as one."]}}